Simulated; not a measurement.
{"formula": "Cs2CeI4Br2", "space_group": "C2/m", "property": "refractive index and optical absorption", "method": {"name": "r²SCAN+rVV10 by independent particles, moved to HSE06's gap, without excitons, local fields, phonons or spin–orbit coupling", "program": "dft", "known_error": "In our tests on 54 crystals with direct gaps over 1.2 eV, it missed the refractive index measured below the gap by 3% on average, while Abbe numbers were about a quarter too high, and absorption near the edge was often only half the measured."}, "notes": ["The onsets share the error of HSE06's gap. In our three tests on gaps that end in an empty f level, HSE06 without spin–orbit coupling lay 0 to 1.1 eV above the measured optical gap.", "The remaining notes are on the crystal's structure and ground state.", "r²SCAN leaves the 4f electron of trivalent Ce at the Fermi level, which can make an insulator a metal. A partly filled 4f shell has several states in r²SCAN, and a calculation can end in one that is up to 0.1 eV per atom above the lowest.", "With spin–orbit coupling a gap in r²SCAN+rVV10 is usually too narrow, so it needn't be nearer the real one than the gap without."], "caution": "Some of these results are doubtful; see the notes after them.", "values": {"refractive_index_at_long_wavelengths": 2.02, "electronic_permittivity": 4.08, "refractive_index_at_589_nm": 2.27, "refractive_index_at_589_nm_by_polarisation": {"nearly perpendicular to the bc plane": 2.11, "at 4° from c": 2.34, "along b": 2.36}, "birefringence_at_long_wavelengths": 0.091, "birefringence_at_589_nm": 0.248, "abbe_number": null, "onset_of_direct_absorption_at_1_per_μm_eV": 2.18, "onset_above_band_gap_eV": 0.36, "onset_of_direct_absorption_at_10_per_μm_eV": 2.56, "direct_absorption_at_589_nm_per_μm": 0, "efficiency_of_an_ideal_solar_cell_0.5_μm_thick_by_direct_absorption_percent": 15.1}, "structure": {"cell": {"a": 13.933, "b": 8.29, "c": 8.487, "beta": 127.98}, "sites": [["Cs", "4i", 0.2485, 0, 0.7732], ["Ce", "2a", 0, 0, 0], ["I", "8j", 0.0229, 0.2552, 0.2756], ["Br", "4i", 0.2492, 0, 0.2106]], "relaxed_in": "r²SCAN+rVV10", "starting_structure": "a calculated one, made by putting other elements into a structure from the Materials Project or the Crystallography Open Database and relaxing it with the learned potential PET-OMat"}, "ground_state": {"method": "r²SCAN+rVV10", "program": "dft", "energy_above_hull_meV_per_atom": 7, "magnetic_order": "none"}, "notes_on_the_results": {"notes": ["Every transition is moved up by 1.05 eV, which makes the least direct gap 1.98 eV, as in HSE06. The band gap in HSE06 is 1.83 eV, and without phonons nothing is absorbed between the two.", "The transition across r²SCAN+rVV10's least direct gap, at Γ, is forbidden or nearly so: its Kane energy 2|p|²/m is under 0.01 eV. No transition at that point up to 3.0 eV higher has a mean Kane energy of 1 eV.", "Some polarisation reaches 1 per μm at 2.17 eV, and at 2.46 eV all of them do, a spread of 0.29 eV. The first polarisation lies at 5° from c and the last perpendicular to the bc plane, 86° apart.", "Up to 9 eV, the mean ε₂, smoothed by 0.1 eV, has 5 peaks, of which the lowest in energy and the most prominent are 2.8 at 2.8 eV, 2.0 at 3.8 eV, 3.3 at 5.9 eV and 5.6 at 8.2 eV.", "The mean index rises by 0.2488 from 656 to 486 nm, for an Abbe number of 5.1, which doesn't count, since the crystal absorbs at or near those wavelengths.", "Sunlight (AM1.5G) offers 18.9 mA/cm² above the band gap of 1.83 eV, of which a film 500 nm thick on a mirror, with no reflection at its front, absorbs 10.9 by direct transitions. With only the radiative loss of a perfect absorber with that gap, a film's efficiency would be 15.1%. That is as uncertain as the absorption near the edge.", "The shift exceeds the gap that it corrects, so the strength of the absorption near the edge is uncertain. If p, d or f levels of I form a band edge, spin–orbit coupling mixes them, which can brighten a weak or forbidden transition, though not one that parity forbids, and can shrink the spread between polarisations. r²SCAN+rVV10 misplaces the f levels of Ce, so the transitions from or to them are unreliable.", "Spin–orbit coupling, which is left out, narrows the least direct gap by 0.20 eV, and may move the onsets by as much.", "The remaining notes are on the crystal's structure and ground state.", "At its size, the gap in r²SCAN+rVV10 is typically 20 to 40% too narrow, by our tests, and can be under half the real one.", "Its Ce comes out tetravalent, with no moment, which is doubtful in a compound without N, O, F or Cl: in our tests Ce was trivalent in all 30 such compounds that had a gap and a measured structure, though most of their formulas ask for that. So the real crystal, if it exists, may have moments on Ce, and then a narrower gap or none, whatever the method's usual error."]}, "run_times": {"this_property": ["HSE06 single point with band energies (9 atoms, 48 k-points, bands at 4 k-points): 1.7 min on 32 vCPUs (Intel Xeon).", "r²SCAN+rVV10 single point with independent-particle optics (9 atoms, 105 k-points, 132 bands, k·p interpolation between the k-points): 2.6 min on 4 vCPUs (Intel Xeon).", "r²SCAN+rVV10 single point with independent-particle optics (9 atoms, 105 k-points, 1 k-point for the optics, 29 empty bands): 44 s on 16 vCPUs (Intel Xeon).", "Together these used 75 vCPU-minutes."]}}